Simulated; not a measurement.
{"formula": "Ba6Sb3As", "space_group": "P2_1/c", "property": "electric field gradients and quadrupole couplings", "method": {"name": "r²SCAN+rVV10", "program": "dft", "known_error": "In our tests on 74 crystals, 83 quadrupole couplings of various elements lay typically 10% from the measured ones, and within 25% four times in five, though small ones can be far off."}, "notes": ["The gradients are for atoms at rest. Vzz is the tensor's principal value of largest size. A coupling is the size of eQVzz/h, for the isotope's tabulated quadrupole moment Q (Stone, IAEA, INDC(NDS)-0833, 2021). A site's number counts its element's sites in the structure's order.", "Spin–orbit coupling is left out, which can move the gradients at and beside Sb. In our tests it moved some heavy elements' by next to nothing, and Bi's in Bi₂Se₃ by over half.", "The remaining notes are on the crystal's structure and ground state.", "Without spin–orbit coupling, a narrow gap in r²SCAN+rVV10 of a compound of Sb, Te, Hg or Tl can be too wide as well as too narrow."], "values": {"sites": {"Ba1": {"Vzz_1e21_V_per_m2": -14.1, "asymmetry": 0.46, "isotope": "137Ba", "quadrupole_coupling_size_MHz": 80.7, "highest_NQR_line_MHz": 41.7}, "Ba2": {"Vzz_1e21_V_per_m2": -14.2, "asymmetry": 0.43, "isotope": "137Ba", "quadrupole_coupling_size_MHz": 81.0, "highest_NQR_line_MHz": 41.7}, "Ba3": {"Vzz_1e21_V_per_m2": 14.0, "asymmetry": 0.07, "isotope": "137Ba", "quadrupole_coupling_size_MHz": 79.7, "highest_NQR_line_MHz": 39.9}, "Sb1": {"Vzz_1e21_V_per_m2": 8.94, "asymmetry": 0.31, "isotope": "121Sb", "quadrupole_coupling_size_MHz": 117, "highest_NQR_line_MHz": 34.6}, "Sb2": {"Vzz_1e21_V_per_m2": -6.67, "asymmetry": 0.58, "isotope": "121Sb", "quadrupole_coupling_size_MHz": 87.6, "highest_NQR_line_MHz": 24.8}, "As": {"Vzz_1e21_V_per_m2": 4.78, "asymmetry": 0.42, "Vzz_axis": "at 69° to its shortest bond (to Ba)", "isotope": "75As", "quadrupole_coupling_size_MHz": 35.9, "highest_NQR_line_MHz": 18.5}}}, "structure": {"cell": {"a": 8.447, "b": 9.091, "c": 14.573, "beta": 125.28}, "sites": [["Ba", "4e", 0.1226, 0.1811, 0.431], ["Ba", "4e", 0.2501, 0.6938, 0.427], ["Ba", "4e", 0.4059, 0.0765, 0.2571], ["Sb", "2a", 0, 0, 0], ["Sb", "4e", 0.2208, 0.081, 0.749], ["As", "2d", 0.5, 0, 0.5]], "relaxed_in": "r²SCAN+rVV10", "starting_structure": "a calculated one from the Alexandria database"}, "ground_state": {"method": "r²SCAN+rVV10", "program": "dft", "energy_above_hull_meV_per_atom": 67, "magnetic_order": "none"}, "notes_on_the_results": {"notes": ["By Löwdin's projections, As's p orbital along the axis of Vzz holds 1.35 electrons, and the two across it 1.37 each on average. These counts move charge from anions to cations, so they compare only between sites with like neighbours, and to about 0.03 electron. In our tests an imbalance of under 0.2 electron followed the gradient poorly."]}, "run_times": {"this_property": ["r²SCAN+rVV10 single point with electric field gradients (20 atoms, 54 k-points): 27 s on 16 vCPUs (AMD EPYC).", "r²SCAN+rVV10 single point (20 atoms, 54 k-points): 37 s on 16 vCPUs (AMD EPYC).", "Together these used 17 vCPU-minutes."]}}